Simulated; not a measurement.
{"formula": "CaIr2ZnSi", "space_group": "P4/nmm", "property": "surface energy and work function", "of": {"face": "(0 0 1)", "terminations": ["Si, with 2 Ir at 1.24 Å beneath it as cut", "Ca, with Ir at 0.98 Å beneath it as cut"]}, "method": {"name": "r²SCAN on a slab", "program": "dft", "known_error": "In our r²SCAN tests, work functions were 0.2 eV too low on average and up to 0.7 (37 faces of 16 crystals), and five elements' mean surface energies within 21% of measurement; compounds' are untested."}, "notes": ["The surface stress is rough: in our test on one face of a metal, it went from 0.8 to 1.9 N/m with the mesh and the thickness.", "The cut breaks 23.8 Ca–Ir (3.29 Å), 23.8 Ca–Si (3.19 Å) and 5.9 Ir–Si (2.32 Å) bonds per nm², for the two new faces together.", "The slab's two sides differ, so its energy and stress are their means, and any pair of numbers is in the order of the terminations.", "The slab is bare and stoichiometric. A learned potential (PET-OMat) chose its cut and starting positions, from which r²SCAN relaxed it, with its middle held. A reconstruction may have been missed, and no other thickness was tried.", "The values leave out spin–orbit coupling."], "values": {"mean_surface_energy_J_per_m2": 1.74, "work_function_eV": [4.93, 2.95], "mean_tensile_surface_stress_averaged_over_directions_N_per_m": 1.2, "outer_atoms_move_out_from_slab_middle_A": [{"Si": -0.1}, {"Ca": -0.1}]}, "structure": {"origin_choice": 2, "cell": {"a": 4.101, "c": 10.149}, "sites": [["Ca", "2c", 0.25, 0.25, 0.2533], ["Ir", "2a", 0.75, 0.25, 0], ["Ir", "2c", 0.25, 0.25, 0.6498], ["Zn", "2b", 0.75, 0.25, 0.5], ["Si", "2c", 0.25, 0.25, 0.878]], "relaxed_in": "r²SCAN", "starting_structure": "a guess, made by putting other elements into another crystal's structure, and relaxing or resizing it with learned potentials", "slab": {"atoms": 20, "thickness_A": 20.3, "surface_cell": {"a": 4.1, "b": 4.1, "gamma": 90.0}}}, "ground_state": {"method": "r²SCAN", "program": "dft", "energy_above_hull_meV_per_atom": 0, "magnetic_order": "none"}, "notes_on_the_results": {"notes": ["Another cut of this face gives 1.54 J/m², as the mean of its two sides."]}, "run_times": {"this_property": ["The learned potential PET-OMat, first guess at the structure, which DFT may not use (10 atoms): 7 s on 4 vCPUs (Intel Xeon).", "The learned potential PET-OMat, screening and relaxations of candidate slabs, 3 runs (at most 112 atoms): from 27 s (1 face) to 4.1 min (13 faces) on 16 vCPUs, summing to 5.0 min.", "r²SCAN relaxation in a fixed cell, 4 runs (cell with vacuum): from 14 s (20 atoms, 81 k-points, 4 steps) to 93 s (50 atoms, 28 k-points, 5 steps) on 16 vCPUs, summing to 2.5 min.", "r²SCAN single point, 7 runs: from 15 s (10 atoms, 1,372 k-points) to 85 s (50 atoms, 50 k-points, cell with vacuum) on 16 vCPUs (Intel Xeon), summing to 5.1 min.", "Together these used 3.4 vCPU-hours.", "These runs were for 4 cuts of its faces together."]}}